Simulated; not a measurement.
{"formula": "Ag2NbV2S6", "space_group": "P-1", "property": "band gap", "method": {"name": "HSE06, without phonons or spin–orbit coupling", "program": "dft", "known_error": "In our tests on 44 magnetic insulators of 3d metals, HSE06 missed the measured gap, mostly an edge of absorption, by 0.7 eV on average, and was usually too wide."}, "notes": ["Whether the gap is direct is judged in the zone of the magnetic cell, which is twice as large as the crystal's primitive cell and folds its bands.", "HSE06 can open a false gap in a magnetic chalcogenide, pnictide or intermetallic compound of V, Cr, Fe, Co or Ni that is really a metal, or make a real gap far too wide: in one of our tests three times the measured one.", "The remaining notes are on the crystal's structure and ground state.", "r²SCAN can choose the wrong magnetic order, or give one to a crystal that really has none."], "caution": "The crystal's structure or ground state is in some doubt; see the notes after the results.", "structure": {"cell": {"a": 5.962, "b": 5.963, "c": 7.341, "alpha": 82.71, "beta": 74.25, "gamma": 60.03}, "sites": [["Ag", "2i", 0.2446, 0.2403, 0.4655], ["Nb", "1a", 0, 0, 0], ["V", "2i", 0.3445, 0.3537, 0.9975], ["S", "2i", 0.0759, 0.334, 0.8013], ["S", "2i", 0.2697, 0.0024, 0.1959], ["S", "2i", 0.4052, 0.6641, 0.7875]], "relaxed_in": "r²SCAN", "starting_structure": "a calculated one from the Alexandria database"}, "values": {"band_gap_eV": 0.79, "gap_type": "indirect", "least_direct_gap_eV": 0.93}, "ground_state": {"method": "r²SCAN", "program": "dft", "energy_above_hull_meV_per_atom": 50, "band_gap_eV": 0.26, "magnetic_order": "antiferromagnetic"}, "notes_on_the_results": {"notes": ["The remaining notes are on the crystal's structure and ground state.", "The crystal's relaxation began in space group C2/m with 11 atoms in the primitive cell, and didn't keep that symmetry.", "Calculated moments can open a gap as narrow as this crystal's in one that is really a metal, as r²SCAN's do in TaSe₂, though a real gap may also be wider."]}, "run_times": {"this_property": ["HSE06 single point with band energies, 5 runs (22 atoms, 18 k-points, spin-polarised): from 71 s (bands at 7 k-points) to 3.7 min (bands at 9 k-points) on 16 vCPUs (AMD EPYC), summing to 9.1 min.", "PBEsol+U single point, 2 runs (22 atoms, 8 k-points, spin-polarised): 14 to 18 s each on 4 vCPUs.", "PBEsol+U search for the lowest filling of the orbitals (22 atoms, 8 k-points, spin-polarised, light settings): 4.5 min on 4 vCPUs (Intel Xeon).", "Together these used 2.8 vCPU-hours."]}}